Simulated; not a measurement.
{"formula": "Y6IrSn2", "space_group": "P-62m", "property": "Mössbauer parameters", "of": {"nucleus": "193Ir"}, "method": {"name": "r²SCAN", "program": "dft", "known_error": "These runs use the DFT code's usual PAW data, as the ground state did."}, "notes": ["The hyperfine field rests on the calculated magnetic order, leaves out its orbital and dipolar parts, which can be as large, and isn't given as a value. It has hardly been tested at this nucleus, and may be several times off.", "Spin–orbit coupling is left out, which can move the gradients at and beside Ir and Sn. In our tests it moved some heavy elements' by next to nothing, and Bi's in Bi₂Se₃ by over half.", "The gradients are those of the magnetic state, whose order, uneven filling of the orbitals or slight distortion can give a site a gradient or an asymmetry that the structure's symmetry forbids.", "The remaining notes are on the crystal's structure and ground state.", "r²SCAN can give a metal moments that are too large, or that the real one lacks, and can choose the wrong order."], "structure": {"cell": {"a": 8.199, "c": 4.279}, "sites": [["Y", "3f", 0.3995, 0, 0], ["Y", "3g", 0.7585, 0, 0.5], ["Ir", "1a", 0, 0, 0], ["Sn", "2d", "1/3", "2/3", 0.5]], "relaxed_in": "r²SCAN", "starting_structure": "a calculated one from the Alexandria database"}, "values": {"sites": {"Ir": {"isomer_shift_mm_per_s": 2.06, "quadrupole_splitting_mm_per_s": 2.88, "Vzz_1e21_V_per_m2": 18.7, "asymmetry": 0, "Vzz_axis": "along c", "contact_hyperfine_field_T": null}}}, "ground_state": {"method": "r²SCAN", "program": "dft", "energy_above_hull_meV_per_atom": 46, "magnetic_order": "ferromagnetic", "kind_of_order_is_decided_in_this_method": false}, "notes_on_the_results": {"notes": ["The parameters are for atoms at rest. Velocities are for the γ ray of 73 keV. The splitting has the sign of eQVzz, for the ground level's tabulated quadrupole moment Q of +751 mb (Stone, IAEA, INDC(NDS)-0833, 2021).", "At Ir the calculation gives a contact hyperfine field of +21.1 T, counted as positive along the crystal's net spin moment.", "By Löwdin's projections in the DFT code, Ir's d orbitals hold 8.06 electrons, and dxy + dx²−y² − (dxz + dyz)/2 − dz² is −0.02, with z along the axis of Vzz. These counts move charge from anions to cations, so they compare only between sites with like neighbours, and to about 0.03 electron. A positive imbalance makes Vzz more positive, but uneven p orbitals, which aren't counted, often outweigh it.", "The isomer shift is against Ir metal, from the density at the nucleus by a straight line that is fitted to the measured shifts of 7 sites. So few sites make the known error itself unsure, and five of them are complex ions, which we calculated in salts of our own choice."]}, "run_times": {"this_property": ["r²SCAN single point with electric field gradients (9 atoms, 1,900 k-points, spin-polarised): 13 min on 4 vCPUs (Intel Xeon).", "r²SCAN single point with electric field gradients on a coarser k-mesh as a check (9 atoms, 960 k-points, spin-polarised): 7.1 min on 4 vCPUs (Intel Xeon).", "r²SCAN single point (9 atoms, 432 k-points, spin-polarised): 2.4 min on 4 vCPUs (AMD EPYC).", "Together these used 91 vCPU-minutes."]}}